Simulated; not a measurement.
{"formula": "Pd8Cu2Te", "space_group": "C2/m", "property": "electric field gradients and quadrupole couplings", "method": {"name": "r²SCAN", "program": "our DFT code", "known_error": "In our tests on 74 crystals, 83 quadrupole couplings of various elements lay typically 10% from the measured ones, and within 25% four times in five, though small ones can be far off."}, "notes": ["The gradients are for atoms at rest. Vzz is the tensor's principal value of largest size. A coupling is the size of eQVzz/h, for the isotope's tabulated quadrupole moment Q (Stone, IAEA, INDC(NDS)-0833, 2021). A site's number counts its element's sites in the structure's order.", "Spin–orbit coupling is left out, which can move the gradients at and beside Te. In our tests it moved some heavy elements' by next to nothing, and Bi's in Bi₂Se₃ by over half."], "caution": "Some of these results are doubtful; see the notes after them.", "values": {"sites": {"Pd1": {"Vzz_1e21_V_per_m2": 4.2, "asymmetry": 0.52, "isotope": "105Pd", "quadrupole_coupling_size_MHz": 67.0, "highest_NQR_line_MHz": 19.2}, "Pd2": {"Vzz_1e21_V_per_m2": 4.63, "asymmetry": 0.42, "isotope": "105Pd", "quadrupole_coupling_size_MHz": 73.8, "highest_NQR_line_MHz": 21.4}, "Pd3": {"Vzz_1e21_V_per_m2": -4.25, "asymmetry": 0.46, "isotope": "105Pd", "quadrupole_coupling_size_MHz": 67.8, "highest_NQR_line_MHz": 19.6}, "Pd4": {"Vzz_1e21_V_per_m2": -5.82, "asymmetry": 0.24, "isotope": "105Pd", "quadrupole_coupling_size_MHz": 92.9, "highest_NQR_line_MHz": 27.6}, "Cu": {"Vzz_1e21_V_per_m2": -0.7, "asymmetry": 0.52, "Vzz_axis": "at 35° to its shortest bond (to Pd)", "isotope": "63Cu", "quadrupole_coupling_size_MHz": 3.72, "highest_NQR_line_MHz": 1.94}, "Te": {"Vzz_1e21_V_per_m2": -7.04, "asymmetry": 0.02}}}, "structure": {"cell": {"a": 13.86, "b": 4.061, "c": 6.031, "beta": 104.52}, "sites": [["Pd", "4i", 0.0977, 0, 0.4632], ["Pd", "4i", 0.1809, 0, 0.9211], ["Pd", "4i", 0.3488, 0, 0.7884], ["Pd", "4i", 0.4546, 0, 0.2673], ["Cu", "4i", 0.2751, 0, 0.3574], ["Te", "2a", 0, 0, 0]], "relaxed_in": "r²SCAN", "starting_structure": "a calculated one from the Alexandria database"}, "ground_state": {"method": "r²SCAN", "program": "our DFT code", "energy_above_hull_meV_per_atom": 23, "magnetic_order": "none"}, "notes_on_the_results": {"notes": ["By Löwdin's projections, Cu's d orbitals hold 9.77 electrons, and dxy + dx²−y² − (dxz + dyz)/2 − dz² is 0.00, with z along the axis of Vzz. These counts move charge from anions to cations, so they compare only between sites with like neighbours, and to about 0.03 electron. A positive imbalance makes Vzz more positive, but uneven p orbitals, which aren't counted, often outweigh it.", "The gradient at Pd1, Pd2, Pd3 and Pd4 is what is left of large parts that cancel. In our repeats of gradients over 0.3 × 10²¹ V/m² that passed our other checks, our DFT code's and VASP's sizes differed by over a quarter at 3 of 36 sites of Pd and 12 of 55 of Pt.", "At Pd1, Pd2, Pd3, Pd4 and Te, a coarser mesh of k-points may change the gradient by up to a quarter, or by 0.04 × 10²¹ V/m² where it is small."]}, "run_times": {"this_property": ["Our DFT code, r²SCAN single point with electric field gradients, 2 runs (11 atoms): 19 s (600 k-points) and 38 s (1,280 k-points) on 16 vCPUs (AMD EPYC).", "Our DFT code, r²SCAN single point (11 atoms, 600 k-points): 29 s on 16 vCPUs (AMD EPYC).", "Together these used 23 vCPU-minutes."]}}